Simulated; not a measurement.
{"material": "P4₂/mnm CrO₂(100) on P6₃/mmc V₂AlC(10-10)", "family": "joints between two conductors", "design": {"substrate": "V2AlC", "film": "CrO2", "fit": 1}, "method": "One abrupt interface between two stoichiometric slabs in vacuum, at 0 K, with the film strained to the substrate. Indices are on the axes of each space group's standard setting. Each crystal was relaxed beforehand in r²SCAN+rVV10 in VASP. The learned potential PET-MAD ranked its faces and endings, and with D3 chose the arrangement, and but for magnetic metals and some other magnets set the film's thinning and inner displacements and each slab's far face, which DFT holds as they are. r²SCAN+rVV10 in our DFT code (PAW, 480 eV, dipole correction) relaxed up to 6 Å on each side of the interface, and the same atoms of each slab alone, for up to three pairs of endings. The values are those of the pair with the highest work of separation less the cost of its two cuts, which is the potential's less what the bare slabs gain in DFT.", "check_against_measurements": {"summary": "The works were compared with published values for 30 pairs. The 6 pairs of solid elements, whose values rest on estimated surface energies, were 0.27 J/m² off (root mean square), but the 24 of a metal on a carbide, nitride or boride, mostly measured as liquid drops and then raised by 28% (the median by which the solid metals' calculated surface energies exceed their liquids' measured surface tensions), were 1.3 J/m² too high on average, and their differences hardly beat predicting none (1.15 against 1.26 J/m²). The work functions of 41 faces, nearly all of elements, were 0.31 eV off, and 0.11 eV too low on average. Works between other compounds, and the distance, are unchecked. About a fifth of the library was added after this comparison: most of its magnets, ordered alloys and semimetals, every crystal of over 24 atoms, and those with Pr, Nd or a noble gas.", "properties": {"work of separation": {"bar": "missed, with an error in a change of 1.18 J/m², against a bar of 0.45 and 1.44 for predicting no change", "least_change_taken_as_resolved": "1.45 J/m²"}, "contact potential": {"bar": "missed, with an error in a change of 0.41 eV, against a bar of 0.30 and 0.82 for predicting no change", "least_change_taken_as_resolved": "0.45 eV"}}}, "warnings": ["r²SCAN often makes a magnetic metal's moments too large, as it may CrO₂'s.", "Nothing tests how far the two crystals would react in time, or whether this interface could be grown. Other faces, endings or oxygen contents can give very different values."], "substrate": {"formula": "V2AlC", "space_group": "P6_3/mmc", "lattice_lengths_A": [2.88, 2.88, 13.097], "face": "(10-10)", "cells_in_the_ending": 1, "outer_planes_before_relaxing": "Al, V₂ at 0.8 Å, C₂ at 1.7 Å, V₂Al at 2.5 Å", "on_the_relaxed_bare_face": "each element's outermost atom lies at a depth of 0.0 Å for Al, 0.9 Å for V and 1.4 Å for C", "bare_work_function_eV": 4.36}, "film": {"formula": "CrO2", "space_group": "P4_2/mnm", "lattice_lengths_A": [4.406, 4.406, 2.914], "face": "(100)", "cells_in_the_ending": 1, "outer_planes_before_relaxing": "O, Cr at 0.9 Å, O at 1.7 Å, O at 2.2 Å", "on_the_relaxed_bare_face": "each element's outermost atom lies at a depth of 0.0 Å for O and 0.9 Å for Cr", "note": "The lattice lengths are the unstrained crystal's, and the bare levels the strained film's.", "bare_work_function_eV": 6.51}, "fit": "3 cells of CrO₂(100) on 1 of V₂AlC(10-10), with [001] along [1-210], in 37.7 Å² and 94 atoms; the film is strained by −0.9% and −1.2% in the plane and +1.2% along its normal", "values": {"work_of_separation_J_per_m2": 2.61, "shortest_distance_across_A": 1.78, "contact_potential_eV": 2.15}, "standard_errors": {}, "definitions": {"work_of_separation_J_per_m2": "The energy to part the interface into two relaxed slabs, with the film still strained.", "shortest_distance_across_A": "The shortest distance between an atom of the substrate and one of the film.", "contact_potential_eV": "The film's work function less the substrate's, on the bare faces that join."}, "search": ["the learned potential PET-MAD, with D3's dispersion, relaxed 32 placings, and has a work of separation of 2.04 J/m² for this one", "V₂AlC ends, before relaxing and in one cell of its face, in Al, V₂ at 0.8 Å, C₂ at 1.7 Å, V₂Al at 2.5 Å", "CrO₂ ends, before relaxing and in one cell of its face, in O, Cr at 0.9 Å, O at 1.7 Å, O at 2.2 Å", "the potential has no spin, and was given V in place of Cr", "in the search, magnetic CrO₂ kept its bulk's structure throughout"], "other_endings": [], "bonding": "shortest distance across 1.78 Å (O–V, the film's atom first); contacts within 1.17 times their covalent radii and 0.7 Å of both atoms' shortest: O–V 5.3 per nm² at 1.78–2.05 Å, O–Al 5.3 per nm² at 1.93 Å", "magnetism": ["bulk CrO₂ is ferromagnetic, with 2.3 µB on Cr and 2.0 µB for each formula unit, which came lowest from 7 collinear starts in VASP's r²SCAN before it was relaxed, by 91 meV for each magnetic atom; longer and non-collinear orders weren't tried, and the real crystal's may differ", "in our DFT code's spheres, which differ from VASP's, its magnetic atoms nearest the interface have 1.6 to 2.1 µB on Cr, against 1.6 µB on Cr at the bare face; inside the slab they have 1.8 µB on Cr", "with spins started as in the bulk, the joined cell has 36.6 µB, and its parts 36.0"], "moments_of_the_structures_atoms_bohr_magnetons": [0.01, -0.27, -0.25, 0.02, 0.02, 0.01, 0.01, -0.0, 0.04, 0.02, -0.0, -0.0, -0.0, -0.03, -0.03, 0.0, -0.01, 0.0, 0.0, 0.0, 0.0, -0.0, -0.03, -0.0, 0.01, -0.04, 0.0, -0.01, -0.0, 0.0, 0.15, 0.0, 0.05, 0.14, 0.0, 0.05, -0.0, -0.07, -0.73, -0.0, -0.27, 1.92, -0.09, -0.1, 1.84, -0.11, -0.11, 1.85, -0.09, -0.1, 1.87, -0.09, -0.06, 1.97, -0.08, -0.03, 2.13, -0.13, -0.26, 1.92, -0.09, -0.1, 1.84, -0.11, -0.11, 1.85, -0.09, -0.09, 1.84, -0.11, -0.09, 1.89, -0.09, -0.06, 1.62, -0.0, -0.27, 1.92, -0.09, -0.1, 1.84, -0.11, -0.1, 1.84, -0.11, -0.09, 1.82, -0.09, -0.1, 1.9, -0.01, -0.05, 1.96, 0.01], "structure": {"cell_A": [[2.88, 0.0, 0.0], [0.0, 13.097, 0.0], [0.0, 0.0, 40.32]], "symbols": "Al V V C C V V Al V V Al C C V V Al V V Al C C V V Al V V Al C C V V Al V V Al C C V V Al O Cr O O Cr O O Cr O O Cr O O Cr O O Cr O O Cr O O Cr O O Cr O O Cr O O Cr O O Cr O O Cr O O Cr O O Cr O O Cr O O Cr O O Cr O", "substrate_atoms": 40, "positions_from_the_learned_potential_A": [[0.0, 9.82, 6.82], [1.45, 7.65, 7.63], [1.45, 11.99, 7.63], [0.0, 0.12, 8.14], [0.0, 6.42, 8.15], [1.44, 5.43, 9.09], [1.44, 1.11, 9.08], [1.44, 9.82, 9.15], [0.0, 7.66, 9.9], [0.0, 11.99, 9.9], [0.0, 3.27, 9.89], [1.44, 0.04, 10.73], [1.44, 6.5, 10.74], [0.0, 5.4, 11.58], [0.0, 1.15, 11.58], [2.88, 9.82, 11.57], [1.44, 7.67, 12.36], [1.44, 11.98, 12.36], [1.44, 3.27, 12.37], [0.0, 0.0, 13.21], [0.0, 6.55, 13.21], [1.44, 5.42, 14.04], [1.44, 1.12, 14.06], [1.44, 9.83, 14.05], [0.0, 7.69, 14.83], [0.0, 11.98, 14.86], [2.88, 3.27, 14.84], [1.44, 13.06, 15.72], [1.44, 6.57, 15.67], [0.0, 5.44, 16.51], [2.88, 1.13, 16.54], [2.88, 9.83, 16.49], [1.44, 7.67, 17.28], [1.44, 11.99, 17.39], [1.44, 3.31, 17.26], [2.88, 13.02, 18.28], [0.0, 6.69, 18.17], [1.44, 5.58, 18.97], [1.44, 1.12, 18.89], [2.87, 3.41, 19.58], [0.01, 13.09, 33.5], [1.45, 12.23, 32.62], [0.01, 11.37, 31.74], [1.45, 0.45, 31.27], [0.01, 1.32, 30.39], [1.45, 10.91, 29.51], [0.01, 13.09, 29.04], [1.45, 12.23, 28.16], [0.01, 11.37, 27.28], [1.45, 0.45, 26.82], [0.01, 1.32, 25.94], [1.45, 10.91, 25.06], [0.01, 13.09, 24.59], [1.45, 12.23, 23.71], [0.01, 11.37, 22.83], [1.45, 0.45, 22.36], [0.01, 1.32, 21.48], [1.45, 10.91, 20.6], [0.01, 8.73, 33.5], [1.45, 7.86, 32.62], [0.01, 7.0, 31.74], [1.45, 9.18, 31.27], [0.01, 10.05, 30.39], [1.45, 6.54, 29.51], [0.01, 8.73, 29.04], [1.45, 7.86, 28.16], [0.01, 7.0, 27.28], [1.45, 9.18, 26.82], [0.01, 10.05, 25.94], [1.45, 6.54, 25.06], [0.01, 8.73, 24.59], [1.45, 7.86, 23.71], [0.01, 7.0, 22.83], [1.45, 9.18, 22.36], [0.01, 10.05, 21.48], [1.45, 6.54, 20.6], [0.01, 4.36, 33.5], [1.45, 3.5, 32.62], [0.01, 2.64, 31.74], [1.45, 4.82, 31.27], [0.01, 5.68, 30.39], [1.45, 2.18, 29.51], [0.01, 4.36, 29.04], [1.45, 3.5, 28.16], [0.01, 2.64, 27.28], [1.45, 4.82, 26.82], [0.01, 5.68, 25.94], [1.45, 2.18, 25.06], [0.01, 4.36, 24.59], [1.45, 3.5, 23.71], [0.01, 2.64, 22.83], [1.45, 4.82, 22.36], [0.01, 5.68, 21.48], [1.45, 2.18, 20.6]], "relaxed_positions_A": [[0.0, 9.82, 6.82], [1.45, 7.65, 7.63], [1.45, 11.99, 7.63], [0.0, 0.12, 8.14], [0.0, 6.42, 8.15], [1.44, 5.43, 9.09], [1.44, 1.11, 9.08], [1.44, 9.82, 9.15], [0.0, 7.66, 9.9], [0.0, 11.99, 9.9], [0.0, 3.27, 9.89], [1.44, 0.04, 10.73], [1.44, 6.5, 10.74], [0.0, 5.4, 11.58], [0.0, 1.15, 11.58], [2.88, 9.82, 11.57], [1.44, 7.67, 12.36], [1.44, 11.98, 12.36], [1.44, 3.27, 12.37], [0.0, 0.0, 13.21], [0.0, 6.55, 13.21], [1.44, 5.42, 14.04], [1.44, 1.12, 14.07], [1.44, 9.83, 14.07], [0.0, 7.68, 14.85], [0.0, 11.98, 14.87], [2.88, 3.27, 14.9], [1.44, 13.09, 15.73], [1.44, 6.55, 15.68], [0.0, 5.46, 16.51], [2.88, 1.11, 16.58], [2.88, 9.84, 16.57], [1.44, 7.68, 17.3], [1.44, 12.0, 17.4], [1.44, 3.35, 17.4], [2.88, 13.0, 18.32], [0.0, 6.71, 18.2], [1.44, 5.66, 19.07], [1.44, 1.11, 18.94], [2.88, 3.41, 19.85], [0.0, 13.0, 33.58], [1.44, 12.14, 32.7], [0.0, 11.28, 31.82], [1.44, 0.36, 31.35], [0.0, 1.23, 30.47], [1.44, 10.82, 29.59], [0.0, 13.0, 29.12], [1.44, 12.14, 28.24], [0.0, 11.28, 27.36], [1.44, 0.36, 26.89], [0.0, 1.23, 26.03], [1.44, 10.85, 25.16], [0.0, 13.04, 24.58], [1.44, 12.1, 23.81], [0.0, 11.2, 22.89], [1.44, 0.18, 22.19], [0.0, 1.2, 21.69], [1.43, 10.56, 20.56], [0.0, 8.64, 33.58], [1.44, 7.77, 32.7], [0.0, 6.91, 31.82], [1.44, 9.1, 31.35], [0.0, 9.96, 30.47], [1.44, 6.45, 29.59], [0.0, 8.64, 29.12], [1.44, 7.77, 28.24], [0.0, 6.91, 27.36], [1.44, 9.1, 26.89], [0.0, 9.97, 26.03], [1.44, 6.49, 25.17], [0.0, 8.7, 24.62], [1.44, 7.79, 23.82], [0.0, 6.87, 22.98], [1.45, 8.97, 22.3], [-0.0, 10.03, 21.57], [1.44, 6.45, 20.67], [0.0, 4.27, 33.58], [1.44, 3.41, 32.7], [0.0, 2.55, 31.82], [1.44, 4.73, 31.35], [0.0, 5.59, 30.47], [1.44, 2.09, 29.59], [0.0, 4.27, 29.12], [1.44, 3.41, 28.24], [0.0, 2.55, 27.36], [1.44, 4.73, 26.89], [0.0, 5.61, 26.03], [1.44, 2.12, 25.17], [0.0, 4.31, 24.64], [1.44, 3.4, 23.84], [0.0, 2.5, 22.94], [1.44, 4.63, 22.36], [0.0, 5.63, 21.68], [1.44, 2.34, 20.57]], "largest_force_eV_per_A": 0.058}, "run_times": ["structure search with the learned potential PET-MAD and D3 (94 atoms): 170 s on 16 vCPUs (AMD EPYC).", "r²SCAN+rVV10 relaxation of a slab in our DFT code, 3 runs (40 to 94 atoms): 66 to 1,592 s each on 16 vCPUs (AMD EPYC).", "r²SCAN+rVV10 single point of a slab in our DFT code (94 atoms): 990 s on 60 vCPUs (Intel Xeon).", "r²SCAN+rVV10 single point of a slab in our DFT code, 2 runs (40 to 54 atoms): 29 to 156 s each on 16 vCPUs (AMD EPYC, Intel Xeon)."]}